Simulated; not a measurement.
{"formula": "HAsO3", "space_group": "P2_1/c", "property": "relaxed structure and formation energy", "method": {"name": "r²SCAN+rVV10", "program": "dft", "known_error": "On molecular and organic crystals with hydrogen in our tests, none with a Hubbard U, it put 14 formation energies 0.1 eV per atom below their measured enthalpies, and made volumes 5% too small, on average. Its competing phases and elements may have used any of our builds. Put on one zero, their energies agreed within 0.13 meV per atom in nine of ten, but about one magnetic run in fifty ended in another state."}, "notes": ["The hull is built from a list of measured and predicted phases of these elements, in the same method. Most of those were relaxed by a learned potential and then loosely by DFT, which in a few left the potential's cell as it was.", "The formation energy leaves out zero-point energy, which matters with so much hydrogen.", "A label such as O1 counts that element's sites, in the structure's order.", "Our list of phases has no other structure of this formula, so none was compared.", "The gap in r²SCAN+rVV10 is typically 20 to 30% too narrow, by our tests."], "structure": {"cell": {"a": 6.104, "b": 8.129, "c": 5.019, "beta": 111.29}, "sites": [["H", "4e", 0.1501, 0.0736, 0.2473], ["As", "4e", 0.2553, 0.6881, 0.9087], ["O", "4e", 0.0592, 0.6974, 0.5177], ["O", "4e", 0.2437, 0.0213, 0.4306], ["O", "4e", 0.4455, 0.7044, 0.2854]], "relaxed_in": "r²SCAN+rVV10", "before_relaxation": {"source": "a calculated one from the Alexandria database", "space_group": "P2_1/c", "cell": {"a": 7.066, "b": 8.06, "c": 5.119, "beta": 111.14}, "sites": [["H", "4e", 0.1377, 0.0805, 0.2385], ["As", "4e", 0.2391, 0.6875, 0.887], ["O", "4e", 0.0636, 0.6995, 0.5], ["O", "4e", 0.2374, 0.028, 0.4098], ["O", "4e", 0.4088, 0.7078, 0.2593]]}}, "values": {"formation_energy_eV_per_atom": -1.185, "energy_above_hull_meV_per_atom": 35, "cohesive_energy_eV_per_atom": 3.97, "band_gap_eV": 4.44, "gap_is_direct": false, "least_direct_gap_eV": 4.53, "density_g_per_cm3": 3.55, "volume_Å3_per_atom": 11.6, "magnetic_order": "none", "dimensions_of_bonding": 1, "is_polar": false, "nearest_neighbours_Å": {"H–O": 0.99, "As–O": 1.71}, "neighbours": {"H": "1 O at 0.99 Å, facing 1 O at 1.78 Å (O–H···O 163°)", "As": "5 O at 1.71 to 1.89 Å [AsO₅ trigonal bipyramid]", "O1": "2 As at 1.75 and 1.89 Å (96° apart)", "O2": "1 H at 0.99 Å and 1 As at 1.71 Å", "O3": "2 As at 1.74 and 1.83 Å (99° apart)"}, "lowest_mixture_of_other_formulas": [{"formula": "H5As3O10", "space_group": "P-1", "share_of_atoms": 0.72, "formation_energy_eV_per_atom": -1.202, "structure_is_from": "the Materials Project"}, {"formula": "As2O5", "space_group": "P2_12_12_1", "share_of_atoms": 0.28, "formation_energy_eV_per_atom": -1.263, "structure_is_from": "the Materials Project"}], "energy_above_that_mixture_meV_per_atom": 35}, "notes_on_the_results": {"notes": ["DFT reaches this structure both by itself and after a learned potential has taken the relaxation's first steps. No distortion of lower symmetry was looked for, except any that an order of spins or orbitals brings, so the crystal may be unstable against one.", "Through its 5 O, As shares edges with 2 As.", "The strongest bonds, judged by their lengths, form chains, and the shortest contact between those is H–O at 1.78 Å. Between atoms other than H it is O–O at 2.74 Å.", "The formation energy is relative to H₂ molecules, grey As and O₂ molecules.", "No moments survive from a start with parallel spins.", "The band gap is indirect, from a point near k = (0.57, 0, −0.28) to Γ. The least direct gap lies at Γ. Here k is in the reciprocal axes of the conventional cell."]}, "run_times": {"relaxation_and_ground_state": ["The learned potential PET-MAD, first guess at the structure, which DFT may not use (20 atoms): 13 s on 4 vCPUs (Intel Xeon).", "r²SCAN+rVV10 single point, 2 runs (20 atoms, 40 k-points, spin-polarised): 11 to 12 s each on 4 vCPUs (Intel Xeon 6975P-C).", "r²SCAN+rVV10 relaxation, 5 runs (20 atoms): from 11 s (20 k-points, 9 steps) to 34 s (32 k-points, 7 steps) on 4 vCPUs, summing to 1.8 min.", "r²SCAN+rVV10 single point with band energies, 3 runs (20 atoms, 40 k-points): from 14 s (bands at 32 k-points) to 33 s (bands at 99 k-points) on 4 vCPUs (Intel Xeon), summing to 64 s.", "Together these used 14 vCPU-minutes."]}}